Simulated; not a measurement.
{"material": "amorphous SiO₂/largely crystalline HfO₂ with an oxide layer of 50% Ga and 50% Tc", "family": "dipole layers between amorphous silica and largely crystalline hafnia", "design": {"dopant": "Ga", "codopant": "Tc", "share": 50}, "added_cations_1e14_per_cm2": {"Ga": 3.63, "Tc": 3.63}, "method": "Learned potentials made this structure. NEP89 quenched the two films, and PET-MAD relaxed them, and then, with every mass set to 25 u, melted the middle of the stack at 5000 K, held it at 3200 K for 4.5 ps, cooled it to 1400 K in 9 ps and then to 100 K, and relaxed it. r²SCAN at 500 eV (PAW, Γ point, dipole correction) then relaxed it for up to 12 steps, towards 0.12 eV/Å. Atoms tagged 0 stayed where the potentials put them, and those tagged 2 moved as one body. The undoped stacks' and crystalline oxides' values were calculated beforehand in the DFT code, with the same PAW files. A threshold shift is the vacuum step of a blank, which is the same stack with a layer of HfO₂, less this stack's. In trials with Tc alone, no chain of bonds joined the silica to the hafnia in 8 of 11 cells. The shift of such a cell is that of two separate faces with the oxide between them, and not of a bonded gate stack.", "check_against_measurements": "This method missed its check: for six elements, differences between mean shifts were 0.32 V off, where 0.25 was allowed and predicting no change gives 0.44. That supports a large change's direction, and not its size. The other quantities are unchecked. No measured shift was compared for Ga. No measured shift was compared for Tc.", "limits": "There is no silicon channel, gate metal or fixed charge, and the layer was put at the interface by hand. The potentials have no explicit long-range electrostatics. PET-MAD's energies favour large dipoles more than r²SCAN's do, so it probably exaggerates differences between layers. The slab's free faces can set its gap. The melt's height is fixed by an assumed volume for each oxide, which the added thickness mostly repeats.", "note": "This is one small glass. Its step scatters from glass to glass by 0.6 to 1.2 V, depending on the layer, so only the mean of many is a prediction. A state's shares are as the DFT code divides it among the atoms, and another division would give other shares.", "zero_of_the_shifts": "The blank only adds HfO₂ to HfO₂, which should shift nothing, yet its vacuum step lies 0.26 ± 0.05 V from that of the stack with no layer, for an unknown cause. So the zero of these shifts is unsure by about that much, and those from the blank were mostly more negative than the measured ones. This layer's mean shift is negative from the blank and positive from the stack with no layer, so the calculation doesn't show which way it moves a threshold.", "threshold_shift_of_all_cells_V": {"mean": -0.066, "standard_error": 0.079, "cells": 108, "mean_from_the_stack_with_no_layer": 0.228}, "r2SCAN": {"vacuum_step_hafnia_less_silica_eV": -1.939, "slab_gap_eV": 1.342, "highest_filled_state_shares": {"O": 0.95, "Si": 0.0, "Hf": 0.05, "Tc": 0.0, "Ga": 0.0}, "lowest_empty_state_shares": {"O": 0.5, "Si": 0.0, "Hf": 0.02, "Tc": 0.48, "Ga": 0.0}, "threshold_shift_V": -0.447, "largest_force_left_eV_per_angstrom": 0.115, "dopants": {"Ga": {"effective_coordination_number": 4.53, "oxygen_bond_angstrom": 1.907, "share_of_its_oxygens_on_Si": 0.0, "share_of_its_oxygens_on_Hf": 0.89}, "Tc": {"effective_coordination_number": 4.0, "oxygen_bond_angstrom": 1.732, "share_of_its_oxygens_on_Si": 0.0, "share_of_its_oxygens_on_Hf": 0.47}}, "Si_O_Si_bridges": 46, "oxygens_on_one_Si": 4, "O_O_bonds": 0}, "structure_from_the_learned_potentials": {"cell_angstrom": [10.5, 10.5, 31.0], "elements": "O Si Si Si O O O Si O O O Si Si O Si O Si Si Si O Si O O Si O O O Si Si O O O O O Si O O Si O O Si O O O O Si O O Si O O O O Si O Si O O O Si Si O O Si O O O O O O O O Hf O O Hf O O O O Hf O O Hf Hf O Hf O O O Hf O Hf O O O O O Hf O Hf O O O Hf O O Hf O O Hf Hf O O Hf O O O O Hf Hf O O O O Hf O Hf O O Hf O O O Hf O O O Hf O Hf O O Hf O O Tc O Ga Ga Tc Tc O O O O O Tc O O O O O O Ga O Ga O O O O O", "tags": "1110001111100100011011100101100111000101100000110010101100000111001000012121221112122112221111122121211122121111212222112211112222121122222211211111111111111111111111111111", "positions_angstrom": [[3.872, 4.114, 14.574], [4.109, 4.422, 11.503], [6.359, 7.416, 9.426], [1.159, 3.825, 6.208], [6.919, 7.622, 6.223], [6.469, 1.469, 6.445], [10.081, 4.173, 10.137], [8.836, 3.664, 11.057], [10.179, 0.61, 13.353], [7.705, 2.797, 10.233], [3.153, 3.374, 12.254], [8.874, 3.632, 6.533], [10.361, 4.846, 8.708], [7.512, 4.894, 17.507], [3.841, 4.795, 6.012], [1.033, 4.197, 7.794], [7.846, 0.888, 7.122], [7.266, 1.213, 10.167], [4.718, 9.98, 10.14], [4.77, 3.497, 5.612], [6.724, 5.474, 11.997], [10.294, 0.851, 10.599], [2.168, 0.115, 13.221], [8.081, 8.376, 7.107], [1.217, 0.791, 8.444], [8.223, 4.907, 11.865], [1.856, 8.238, 7.625], [2.512, 9.533, 12.083], [0.663, 10.372, 9.673], [8.982, 2.022, 6.826], [10.392, 9.069, 9.077], [3.704, 5.963, 11.857], [7.985, 0.554, 11.508], [6.383, 5.963, 13.506], [2.26, 1.358, 7.342], [3.602, 4.779, 7.611], [3.718, 9.927, 8.835], [9.47, 1.099, 11.975], [2.317, 4.683, 5.419], [5.684, 4.239, 11.763], [2.52, 3.818, 13.678], [7.567, 8.204, 8.667], [1.594, 2.268, 6.193], [10.159, 4.002, 5.582], [4.715, 6.122, 5.69], [6.066, 3.047, 6.496], [2.226, 8.009, 12.613], [5.681, 0.808, 10.186], [0.318, 7.854, 8.101], [0.245, 6.421, 8.874], [1.682, 9.707, 10.719], [8.157, 9.908, 6.566], [5.476, 9.968, 17.43], [4.162, 3.597, 8.553], [9.434, 2.695, 12.19], [2.801, 6.574, 13.086], [7.372, 3.883, 5.971], [3.384, 2.216, 8.154], [7.768, 0.681, 8.708], [3.17, 9.232, 7.459], [5.41, 7.195, 6.7], [3.848, 4.103, 9.984], [5.528, 8.615, 10.055], [1.122, 1.008, 14.071], [5.585, 6.609, 8.215], [2.811, 0.039, 6.565], [4.012, 9.882, 11.594], [9.612, 7.793, 6.98], [8.996, 4.578, 7.856], [4.389, 8.449, 6.768], [5.712, 3.369, 8.068], [3.726, 6.834, 14.39], [4.21, 0.055, 25.152], [4.374, 9.689, 20.076], [5.683, 0.056, 23.767], [7.794, 0.023, 21.391], [2.918, 8.813, 25.524], [8.203, 7.054, 23.573], [4.288, 1.81, 20.732], [10.377, 4.136, 15.697], [1.921, 3.558, 21.224], [8.206, 3.555, 23.574], [1.814, 1.679, 21.97], [4.21, 3.556, 25.155], [6.795, 5.308, 24.059], [2.304, 6.826, 19.951], [5.089, 5.622, 15.01], [5.678, 7.057, 23.765], [0.111, 1.805, 25.575], [0.111, 8.807, 25.578], [6.464, 8.846, 18.971], [1.472, 5.327, 21.982], [6.498, 3.653, 21.105], [9.766, 8.498, 21.822], [4.78, 7.572, 18.725], [2.957, 0.057, 23.566], [5.358, 8.804, 25.58], [4.894, 5.055, 17.118], [9.462, 3.555, 25.155], [9.566, 6.112, 20.631], [1.544, 5.31, 24.053], [6.961, 5.392, 21.896], [6.678, 3.433, 15.36], [5.797, 2.481, 17.896], [1.548, 1.808, 24.052], [0.426, 7.059, 23.762], [1.784, 8.962, 21.774], [6.798, 1.806, 24.06], [6.923, 1.798, 21.896], [8.448, 2.248, 17.243], [1.662, 0.521, 17.532], [0.818, 7.056, 21.2], [5.682, 3.557, 23.768], [2.414, 3.605, 16.689], [1.547, 8.808, 24.051], [0.432, 0.057, 23.762], [0.109, 5.307, 25.578], [5.356, 5.307, 25.581], [4.19, 9.59, 14.963], [3.846, 3.483, 18.119], [9.46, 7.056, 25.155], [8.208, 0.05, 23.574], [7.094, 6.644, 19.444], [9.351, 6.946, 18.048], [9.91, 4.262, 18.391], [8.099, 7.278, 21.44], [2.955, 3.558, 23.571], [9.465, 0.054, 25.154], [8.169, 5.308, 25.528], [8.171, 1.808, 25.53], [3.129, 0.281, 21.464], [2.915, 5.312, 25.524], [5.834, 7.522, 15.913], [9.567, 0.708, 20.74], [6.796, 8.806, 24.058], [2.951, 7.066, 23.569], [0.43, 3.558, 23.762], [2.919, 1.809, 25.524], [4.207, 7.058, 25.153], [5.359, 1.806, 25.581], [2.923, 8.491, 19.171], [5.185, 4.372, 19.714], [8.169, 8.806, 25.531], [9.674, 2.293, 19.304], [1.186, 0.647, 15.635], [1.179, 5.853, 17.297], [0.771, 4.234, 17.101], [6.652, 6.47, 10.697], [0.29, 9.802, 20.703], [5.516, 5.899, 18.706], [9.616, 8.683, 17.865], [5.602, 9.258, 15.778], [0.126, 3.205, 20.68], [1.805, 5.312, 13.492], [7.973, 3.574, 19.809], [6.789, 8.815, 21.954], [0.702, 2.338, 18.0], [7.103, 3.278, 16.99], [6.831, 9.97, 14.896], [1.506, 2.607, 14.023], [2.469, 9.202, 17.448], [0.4, 8.411, 19.385], [6.65, 0.319, 19.641], [10.136, 10.491, 18.216], [4.907, 0.876, 19.199], [3.517, 1.444, 18.027], [8.684, 5.462, 19.097], [2.523, 3.96, 19.42], [7.88, 9.017, 17.451], [8.213, 8.858, 19.96], [10.395, 8.628, 16.401], [1.899, 0.024, 19.8]]}, "structure_after_r2SCAN": {"cell_angstrom": [10.5, 10.5, 31.0], "elements": "O Si Si Si O O O Si O O O Si Si O Si O Si Si Si O Si O O Si O O O Si Si O O O O O Si O O Si O O Si O O O O Si O O Si O O O O Si O Si O O O Si Si O O Si O O O O O O O O Hf O O Hf O O O O Hf O O Hf Hf O Hf O O O Hf O Hf O O O O O Hf O Hf O O O Hf O O Hf O O Hf Hf O O Hf O O O O Hf Hf O O O O Hf O Hf O O Hf O O O Hf O O O Hf O Hf O O Hf O O Tc O Ga Ga Tc Tc O O O O O Tc O O O O O O Ga O Ga O O O O O", "tags": "1110001111100100011011100101100111000101100000110010101100000111001000012121221112122112221111122121211122121111212222112211112222121122222211211111111111111111111111111111", "positions_angstrom": [[3.794, 4.141, 14.618], [4.101, 4.423, 11.491], [6.352, 7.426, 9.419], [1.159, 3.825, 6.208], [6.919, 7.622, 6.223], [6.469, 1.469, 6.445], [10.074, 4.187, 10.146], [8.819, 3.678, 11.048], [10.146, 0.603, 13.3], [7.686, 2.815, 10.224], [3.17, 3.379, 12.272], [8.874, 3.632, 6.533], [10.361, 4.846, 8.708], [7.38, 4.925, 17.326], [3.841, 4.795, 6.012], [1.033, 4.197, 7.794], [7.846, 0.888, 7.122], [7.242, 1.232, 10.145], [4.713, 9.992, 10.13], [4.77, 3.497, 5.612], [6.703, 5.486, 11.99], [10.248, 0.869, 10.558], [2.153, 0.138, 13.212], [8.081, 8.376, 7.107], [1.217, 0.791, 8.444], [8.201, 4.913, 11.871], [1.856, 8.238, 7.625], [2.497, 9.559, 12.064], [0.64, 10.386, 9.658], [8.982, 2.022, 6.826], [10.392, 9.069, 9.077], [3.681, 5.962, 11.845], [7.945, 0.567, 11.49], [6.328, 5.964, 13.503], [2.26, 1.358, 7.342], [3.602, 4.779, 7.611], [3.718, 9.927, 8.835], [9.431, 1.107, 11.932], [2.317, 4.683, 5.419], [5.671, 4.246, 11.757], [2.484, 3.836, 13.662], [7.567, 8.204, 8.667], [1.594, 2.268, 6.193], [10.159, 4.002, 5.582], [4.715, 6.122, 5.69], [6.066, 3.047, 6.496], [2.199, 8.028, 12.574], [5.657, 0.832, 10.168], [0.318, 7.854, 8.101], [0.245, 6.421, 8.874], [1.658, 9.751, 10.72], [8.157, 9.908, 6.566], [5.474, 10.085, 17.048], [4.162, 3.597, 8.553], [9.405, 2.698, 12.179], [2.752, 6.588, 13.04], [7.372, 3.883, 5.971], [3.384, 2.216, 8.154], [7.768, 0.681, 8.708], [3.17, 9.232, 7.459], [5.41, 7.195, 6.7], [3.822, 4.096, 9.982], [5.539, 8.636, 10.056], [1.072, 1.037, 14.004], [5.585, 6.609, 8.215], [2.811, 0.039, 6.565], [4.0, 9.891, 11.583], [9.612, 7.793, 6.98], [8.996, 4.578, 7.856], [4.389, 8.449, 6.768], [5.712, 3.369, 8.068], [3.666, 6.852, 14.358], [3.842, 0.241, 25.093], [3.925, 9.905, 20.198], [5.314, 0.242, 23.708], [7.449, 0.175, 21.304], [2.549, 8.999, 25.465], [7.834, 7.24, 23.514], [3.779, 2.057, 20.806], [10.188, 4.066, 15.657], [1.882, 3.708, 21.206], [7.838, 3.741, 23.515], [1.402, 1.88, 21.937], [3.842, 3.742, 25.096], [6.426, 5.494, 24.0], [2.14, 6.943, 19.956], [5.018, 5.668, 14.996], [5.309, 7.243, 23.706], [-0.257, 1.991, 25.516], [-0.258, 8.993, 25.518], [6.368, 8.992, 18.641], [1.256, 5.464, 21.924], [6.308, 3.874, 21.08], [9.459, 8.691, 21.705], [4.61, 7.831, 18.709], [2.589, 0.242, 23.507], [4.99, 8.99, 25.521], [4.662, 5.237, 17.13], [9.094, 3.741, 25.096], [9.294, 6.273, 20.604], [1.176, 5.496, 23.994], [6.646, 5.633, 21.844], [6.545, 3.312, 15.319], [5.651, 2.701, 17.915], [1.179, 1.994, 23.993], [0.058, 7.245, 23.703], [1.451, 9.098, 21.708], [6.429, 1.992, 24.001], [6.581, 1.96, 21.787], [8.28, 2.241, 17.305], [1.526, 0.662, 17.465], [0.59, 7.174, 21.127], [5.314, 3.743, 23.709], [2.216, 3.543, 16.615], [1.178, 8.994, 23.992], [0.063, 0.243, 23.702], [-0.26, 5.493, 25.519], [4.987, 5.493, 25.522], [4.275, 9.518, 14.591], [3.65, 3.621, 18.052], [9.092, 7.242, 25.096], [7.84, 0.236, 23.515], [6.895, 6.768, 19.285], [9.212, 6.955, 17.889], [9.754, 4.435, 18.317], [7.804, 7.458, 21.365], [2.587, 3.744, 23.512], [9.097, 0.24, 25.095], [7.8, 5.494, 25.469], [7.803, 1.994, 25.47], [2.606, 0.396, 21.456], [2.547, 5.498, 25.465], [5.827, 7.537, 15.856], [9.202, 0.86, 20.519], [6.427, 8.992, 23.999], [2.582, 7.251, 23.51], [0.061, 3.744, 23.703], [2.55, 1.995, 25.464], [3.839, 7.244, 25.094], [4.99, 1.992, 25.522], [2.684, 8.635, 19.172], [4.968, 4.54, 19.723], [7.8, 8.991, 25.472], [9.512, 2.599, 19.394], [1.09, 0.713, 15.577], [1.076, 5.868, 17.097], [0.601, 4.261, 17.035], [6.629, 6.486, 10.702], [-0.143, 9.87, 20.443], [5.231, 6.094, 18.714], [9.566, 8.65, 17.55], [5.656, 9.254, 15.476], [0.028, 3.486, 20.67], [1.766, 5.323, 13.449], [7.798, 3.828, 19.794], [6.505, 8.99, 21.909], [0.462, 2.402, 18.015], [6.985, 3.289, 16.948], [6.942, 9.851, 14.591], [1.449, 2.636, 13.965], [2.329, 9.357, 17.433], [0.205, 8.414, 19.25], [6.254, 0.384, 19.537], [10.053, 10.363, 17.91], [4.535, 1.029, 19.427], [3.381, 1.562, 18.058], [8.485, 5.628, 19.031], [2.322, 4.128, 19.317], [7.833, 9.022, 17.196], [7.908, 9.035, 19.867], [10.361, 8.465, 16.114], [1.47, 0.175, 19.718]]}, "run_times": ["melt and quench of 2 cells with the learned potential PET-MAD, 64 runs (172 atoms): 3,094 to 6,171 s each on 4 vCPUs (AMD EPYC, Intel Xeon).", "r²SCAN relaxation, 128 runs (172 atoms): 133 to 1,219 s each on 16 vCPUs (AMD EPYC, Intel Xeon).", "HSE06 single point, 4 runs (172 atoms): 680 to 1,584 s each on 16 vCPUs (AMD EPYC, Intel Xeon)."]}